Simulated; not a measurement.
{"property": "capture of carriers at a defect's level", "host": "α-quartz SiO₂", "formula": "SiO2", "space_group": "P3_221", "defect": "C on a site of Si next to F on a site of O", "symbol": "C_Si–F_O", "level": "(+1/0)", "method": "Every value is calculated by DFT, and not measured, in our plane-wave PAW DFT code. Each is under its method's name: the screened hybrid HSE06; DD-r²SCAN, which is r²SCAN with a share of 1/ε∞ = 0.417 of unscreened exact exchange; the middle-range hybrid HISS; or plain r²SCAN, whose gap is too narrow. The cell has 144 sites, on r²SCAN's lattice, with one mean-value k-point and smooth cutoffs centred on 510 eV (HSE06 and HISS) and 570 eV (DD-r²SCAN and r²SCAN). Each charge's start came from a search of many sites, shapes and spins in r²SCAN and HSE06, on an earlier build. HSE06 relaxed those starts. To find two states that a downhill path joins, one charge's structure is then given the other charge and relaxed. Each method relaxed both states at those spins, and followed each along the line through the minima, with closed shells kept unpolarised. Lower electronic states were searched for at both minima's structures, and not at the other points. The points take a looser SCF tolerance than the default, which moved a test's energy by under 0.2 meV. Where the carrier leaves its orbital on the defect, the difference of the two curves is extended as a straight line. Levels have Kumagai and Oba's correction (Phys. Rev. B 89, 195205), and count from that method's own band edges. The ions beyond the cell are added, as a second vibration that a point charge displaces, to the relaxation energies, Huang–Rhys factors, light, barriers and cross-sections. Cross-sections follow Alkauskas, Yan and Van de Walle (Phys. Rev. B 90, 075202), on each method's anharmonic curves. All take HSE06's electron–phonon coupling with the bands within 26 meV of the edge, uncorrected for the cell's charge, and a point charge's Sommerfeld factor at HSE06's harmonic mean mass. That analysis is by our own code. There is no spin–orbit coupling, dispersion term, vibrational entropy or narrowing of the gap by vibrations.", "lab_check": {"result": "This kind missed most of the marks that were set before it was compared with measurements. Only its levels passed. The figures are HSE06's, mostly for Si, Ge and GaN, and no gate oxide or silicon nitride was checked.", "levels": "Passed in HSE06 and DD-r²SCAN, and missed in the other two. 55 of 57 were found, and missed by 0.13 eV on average (10% of the gap), and by up to 0.67. DD-r²SCAN's missed by 0.13, HISS's by 0.18 and r²SCAN's by 0.28. Differences within a host missed by 0.14 eV, which is 90% of their mean size, though those over 0.2 eV had the right sign in 93% of pairs. The only three in oxides (Ga₂O₃ and ZnO) were all about 0.4 eV too shallow (34 to 71% of their depth). HSE06's gaps of GaN and AlN are 8% too narrow, and the other hybrids' 5 to 16% too wide. Oxides' gaps may be further off.", "relaxation_energies": "Missed. 20 were too large by 0.17 eV on average (53% of the measured mean), as an offset and not a factor, and the other hybrids' were larger still. In GaN about 0.07 eV of that comes from how the measured ones are defined. Changes within a host were good to 28%, and those over 0.1 eV had the right sign in 96% of pairs. Ten phonon energies were 37% too low, largely as they leave out the ions beyond the cell.", "light": "Missed. All 16 energies were too low, by 0.45 eV on average (17%; DD-r²SCAN's missed by 12% and HISS's by 11%) and by up to 1.3 in ZnO, though changes over 0.2 eV within a host all had the right sign. Ten widths in GaN were within 11% on average, but their order was unreliable.", "cross_sections": "Missed badly. 30 of 44 got a value. The 16 that release under three times their relaxation energy were off by a median factor of 10, and by up to 10⁵. The other 14 were off by a median factor of about 6,000, and by up to 10¹⁰ or more, nearly all too low, as were all 7 at attractive centres.", "barriers": "Missed. The cross-sections' own had a value for only 11, which missed by 0.02 eV on average, or as much as their size. Of the 16 classical barriers on the curves, 8 were under 0.1 eV, and the rest were 0.12 to 2.3 eV. So a high barrier or a small cross-section here doesn't show that the real capture is slow."}, "known_error": "A random sample, of 69 levels of 25 defects, was repeated in HSE06 in a cell about twice as large, at one k-point. In gaps over 2 eV the levels moved by 0.3% of the gap on average, the relaxation energies by 1.5% of their mean and the barriers by 5% of theirs. In narrower gaps those were 1.3%, 7% and 27%, the last mostly in a few cases. Cross-sections typically moved under twofold, but at worst by over 10⁵ (in Ge). By the later, fuller set of those repeats, about one in nine distances between the minima, and one in seven Huang–Rhys factors, moved by 10% or more. Searching 26 crossings in all coordinates changed their barriers by about 20% of their mean, and lowered 5 by over 0.1 eV. In a small cell, VASP's HSE06 repeated 172 sums of the two relaxation energies to 0.3% of their mean in the wider gaps, and to 0.5% in the narrower. In one more it ended in another electronic state, and was 55% higher. A barrier that rests on an extended curve is rough. Searching 61 defects again, with three times the random moves, found a lower state at 7 of their 183 stable charges (4%).", "definitions": "Q is the mass-weighted distance along the straight line from the higher charge's minimum (x = 0) to the lower's (x = 1). A charge's relaxation energy is its energy at the other's structure above its own minimum. Its phonon energy is from the cell's curvature along Q about that minimum, and its Huang–Rhys factor counts the phonons in its relaxation. A barrier on the curves is the least classical energy at which the two states meet, with the carrier at its band's edge. Tunnelling or a crossing off the line can make a real activation energy far lower, and a repulsive centre's field adds to it. Marcus's is (released − λ)²/4λ, for the mean relaxation energy λ, where the two are within twofold. A capture is inverted if it releases more than the final charge's relaxation energy. Light's energies are vertical ones, between the level and that band's edge. They're given where they lie in the gap and both charges keep the carrier on the defect, and don't show that it glows. A width is at half height, for a Gaussian. It takes one vibration along the line for all those in the cell, and so is narrower than they would give wherever soft and stiff ones both take part. A cross-section is for direct capture by many phonons alone, into one final structure, and is the coefficient over √(3kT/m), with the density-of-states mass. It leaves out capture through excited or hydrogen-like states, other vibrations, Auger capture and light, so a real one can be far larger. The carrier is taken to be in its band, though many oxides trap holes by themselves. A host's atom between the sites, with an empty site beside it, has sometimes just swung aside by about 1 Å, with its bonds whole. A small v is a vacancy.", "notes_with_values_in_HSE06_unless_they_name_another_method": ["Some of these results are doubtful; see the notes after them."], "band_gap_eV": {"HSE06": 7.82, "DD-r²SCAN": 10.58, "HISS": 8.97, "r²SCAN": 6.61}, "level_above_valence_band_eV": {"HSE06": 5.0, "DD-r²SCAN": 6.53, "HISS": 5.63, "r²SCAN": 4.05}, "distance_between_the_minima_u½Å": {"HSE06": 2.23, "DD-r²SCAN": 2.38, "HISS": 2.25, "r²SCAN": 2.18}, "longest_move_of_an_atom_Å": {"HSE06": 0.27, "DD-r²SCAN": 0.26, "HISS": 0.26, "r²SCAN": 0.28}, "part_of_each_relaxation_energy_from_ions_beyond_the_cell_eV": 0.33, "states": [{"charge": 1, "net_spin_μB": 0, "structure_in_HSE06": "One C lies 0.78 Å from a 4-fold site of Si, with 3 O at 1.27 to 1.28 Å. One F lies on a 2-fold site of O, with 1 Si at 1.59 Å. Those two atoms are 2.51 Å apart.", "relaxation_energy_eV": {"HSE06": 2.58, "DD-r²SCAN": 2.77, "HISS": 2.69, "r²SCAN": 2.52}, "phonon_energy_meV": {"HSE06": 59, "DD-r²SCAN": 58, "HISS": 60, "r²SCAN": 60}, "Huang_Rhys_factor": {"HSE06": 41.0, "DD-r²SCAN": 45.0, "HISS": 42.0, "r²SCAN": 39.0}}, {"charge": 0, "net_spin_μB": 1, "structure_in_HSE06": "One C lies between the sites, with 3 O at 1.34 to 1.36 Å. One F lies on a 2-fold site of O, with 1 Si at 1.57 Å. Those two atoms are 2.85 Å apart.", "relaxation_energy_eV": {"HSE06": 2.0, "DD-r²SCAN": 2.18, "HISS": 2.08, "r²SCAN": 1.96}, "phonon_energy_meV": {"HSE06": 67, "DD-r²SCAN": 65, "HISS": 67, "r²SCAN": 68}, "Huang_Rhys_factor": {"HSE06": 28.0, "DD-r²SCAN": 31.0, "HISS": 29.0, "r²SCAN": 27.0}}], "electron_capture": {"reaction": "C_Si–F_O(+1) + e⁻ → C_Si–F_O(0)", "centre": "attractive", "energy_released_eV": {"HSE06": 2.83, "DD-r²SCAN": 4.05, "HISS": 3.34, "r²SCAN": 2.56}, "barrier_rests_on_an_extended_curve_in": "r²SCAN", "barrier_on_the_curves_eV": {"HSE06": "not found, as the level stops moving", "DD-r²SCAN": "not found, as the level stops moving", "HISS": "not found, as the level stops moving", "r²SCAN": "0.0 to 0.1, by where the extension begins"}, "Marcus's_barrier_eV": {"HSE06": 0.03, "DD-r²SCAN": 0.25, "HISS": 0.1, "r²SCAN": 0.01}, "emitted_light_eV": {"HSE06": 0.83, "DD-r²SCAN": 1.87, "HISS": 1.26, "r²SCAN": 0.6}, "its_width_at_0_K_eV": {"HSE06": 0.61, "DD-r²SCAN": 0.62, "HISS": 0.62}, "absorbed_light_that_frees_the_carrier_eV": {"HSE06": 5.41, "DD-r²SCAN": 6.81, "HISS": 6.03, "r²SCAN": 5.08}, "no_cross_section": "The curves give none."}, "hole_capture": {"reaction": "C_Si–F_O(0) + h⁺ → C_Si–F_O(+1)", "centre": "neutral", "energy_released_eV": {"HSE06": 5.0, "DD-r²SCAN": 6.53, "HISS": 5.63, "r²SCAN": 4.05}, "Marcus's_barrier_eV": {"HSE06": 0.8, "DD-r²SCAN": 1.67, "HISS": 1.1, "r²SCAN": 0.37}, "emitted_light_eV": {"HSE06": 2.41, "DD-r²SCAN": 3.77, "HISS": 2.94, "r²SCAN": 1.53}, "its_width_at_0_K_eV": {"HSE06": 0.98, "DD-r²SCAN": 1.0, "HISS": 1.01, "r²SCAN": 0.96}, "absorbed_light_that_frees_the_carrier_eV": {"HSE06": 6.99, "DD-r²SCAN": 8.71, "HISS": 7.72, "r²SCAN": 6.01}, "direct_multiphonon_cross_section_at_300_K_cm²": {"HSE06": 3.5e-22, "DD-r²SCAN": "under 1e-24", "HISS": 3.9e-24, "r²SCAN": 2.7e-19}, "in_HSE06": {"coupling_eV_per_u½Å": 0.0022, "coupling_taken_at": "C_Si–F_O(+1)", "Sommerfeld_factor_at_300_K": 1.0, "coefficient_at_300_K_cm³_per_s": 2e-15, "cross_section_cm²": {"150 K": 2.2e-22, "450 K": 1e-21}, "its_activation_energy_near_300_K_eV": 0.05}}, "agreement_between_methods": {"the_level_lies": {"in the gap's upper half": "HSE06, DD-r²SCAN, HISS and r²SCAN"}, "the_electron's_capture_is": {"inverted": "HSE06, DD-r²SCAN, HISS and r²SCAN"}, "the_hole's_capture_is": {"inverted": "HSE06, DD-r²SCAN, HISS and r²SCAN"}, "range_of_λ_among_the_hybrids_as_percent_of_its_mean": 8}, "atoms_in_HSE06": {"orbital_that_takes_the_carrier": "By Löwdin's projections at x = 0.5 and one k-point, which can make like atoms differ, it has 58% on C1 (mostly p), 11% on O2 (mostly p), 11% on O1 (mostly p) and 11% on O3 (mostly p), and 0% on the half of the atoms that is furthest from the defect.", "bonds_and_near_distances_that_change_most_Å_from_+1_to_0": ["Si4–O1 1.701 → 1.600", "O3–C1 1.278 → 1.365", "C1–O2 1.278 → 1.362", "Si2–O2 1.721 → 1.640", "O3–Si3 1.707 → 1.635", "O1–C1 1.267 → 1.336"], "columns": "atom | place at x = 0, in Å from the defect's middle | move to x = 1, in Å | moments at x = 0 and 1, in μB | Bader charges likewise", "nearest_atoms": ["C1 | -1.11 -0.23 -0.53 | -0.23 -0.04 -0.13 | 0.00 0.56 | 2.50 1.80", "F1 | 1.11 0.23 0.53 | 0.07 0.11 -0.02 | 0.00 0.00 | -0.87 -0.87", "O1 | -0.53 -0.99 -1.36 | 0.10 -0.04 0.09 | 0.00 0.11 | -1.42 -1.47", "O2 | -1.57 -0.70 0.56 | 0.04 0.14 0.09 | 0.00 0.11 | -1.38 -1.41", "O3 | -1.26 1.01 -0.80 | 0.10 0.06 -0.10 | 0.00 0.11 | -1.40 -1.42", "Si1 | 2.09 -0.26 1.69 | 0.00 0.02 -0.03 | 0.00 0.00 | 3.36 3.36", "Si2 | -2.95 -0.26 1.50 | 0.04 0.01 0.00 | 0.00 0.02 | 3.35 3.34", "Si3 | -1.97 1.96 -2.03 | 0.01 -0.01 0.01 | 0.00 0.02 | 3.35 3.34", "Si4 | 0.51 -2.20 -1.96 | -0.03 0.03 0.03 | 0.00 0.02 | 3.35 3.36"]}, "curves_in_HSE06": {"columns": "x | Q in u½Å | the cell's energy in eV above its own minimum, of C_Si–F_O(+1) | of C_Si–F_O(0). Brackets mark a point that the curve leaves out, as one charge's electrons are changing their state there or before it, and a dash one that wasn't obtained.", "points": ["-1.14 | -2.54 | 2.601 | (3.621)", "-0.83 | -1.86 | 1.399 | 2.867", "-0.54 | -1.21 | 0.595 | 2.410", "-0.25 | -0.57 | 0.133 | 2.065", "0.00 | 0.00 | 0.000 | 1.667", "0.25 | 0.56 | 0.134 | 1.132", "0.50 | 1.12 | 0.546 | 0.576", "0.75 | 1.67 | 1.251 | 0.158", "1.00 | 2.23 | 2.253 | 0.000", "1.24 | 2.77 | 3.480 | 0.159", "1.46 | 3.27 | 4.830 | 0.603", "1.71 | 3.81 | 6.425 | 1.393", "1.97 | 4.39 | (8.186) | 2.581"]}, "host_crystal": {"primitive_cell_Å": ["4.9192 0.0000 0.0000", "-2.4596 4.2602 0.0000", "0.0000 0.0000 5.4160"], "supercell_matrix": [[-2, 1, 0], [-2, -3, 0], [2, 1, 2]], "nearest_image_Å": 13, "means_over_directions_in_r²SCAN": {"optical_permittivity": 2.4, "static_permittivity": 4.5, "mean_longitudinal_optical_phonon_meV": 124}, "masses_of_one_band_and_valley_in_HSE06": {"electron": {"density_of_states": 0.49, "harmonic_mean": 0.49}, "hole": {"density_of_states": 4.2, "harmonic_mean": 3.0}}}, "notes_on_the_results": {"notes_with_values_in_HSE06_unless_they_name_another_method": ["This C_Si–F_O(+1) lies 0.11 eV above the lowest that was found at that charge, and so is metastable. The level between the two charges' lowest states is at 5.10 eV from the valence band's edge.", "In C_Si–F_O(0), C has left its site.", "In HSE06, DD-r²SCAN and HISS the level stops moving along the line before it reaches the conduction band. An excited state, which an extended curve may follow, or other motions could still take it there, so this doesn't show that electrons are captured slowly.", "In r²SCAN the range of the electron's barrier includes an extension from a point at which two orbitals seem to mix, which tends to be too high.", "In r²SCAN the curves leave out one or more points at or between the minima, from where the energy or slope breaks from their trend, so barriers beyond that are less sure.", "A level that involves a strongly relaxed state can depend on the cell. "]}, "run_times": ["HSE06 relaxation and search for lower electronic states in our DFT code, 4 runs (144 atoms): 18 to 25 s each on one H100.", "HSE06 in our DFT code: both charges' relaxations, the points of both curves, and the searches for lower electronic states (144 atoms): 130 s on one H100.", "HSE06 relaxation of the perfect supercell, and band edges in the primitive cell, in our DFT code (144 atoms): 15 s on one H200.", "HSE06 electron–phonon couplings with the band edges in our DFT code (144 atoms): 115 s on one H100.", "DD-r²SCAN in our DFT code: both charges' relaxations, the points of both curves, and the searches for lower electronic states (144 atoms): 237 s on one H100.", "DD-r²SCAN relaxation of the perfect supercell, and band edges in the primitive cell, in our DFT code (144 atoms): 16 s on one H200.", "HISS in our DFT code: both charges' relaxations, the points of both curves, and the searches for lower electronic states (144 atoms): 303 s on one H100.", "HISS relaxation of the perfect supercell, and band edges in the primitive cell, in our DFT code (144 atoms): 24 s on one H200.", "r²SCAN in our DFT code: both charges' relaxations, the points of both curves, and the searches for lower electronic states (144 atoms): 617 s on 32 vCPUs (AMD EPYC 9755).", "r²SCAN relaxation of the perfect supercell, and band edges in the primitive cell, in our DFT code (144 atoms): 10 s on 32 vCPUs (AMD EPYC)."]}